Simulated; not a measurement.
{"formula": "C27H18Br2", "space_group": "C2", "property": "electric field gradients and quadrupole couplings", "method": {"name": "r²SCAN+rVV10", "program": "dft", "known_error": "In our tests on 74 crystals, 83 quadrupole couplings of various elements lay typically 10% from the measured ones, and within 25% four times in five, though small ones can be far off."}, "notes": ["The gradients are for atoms at rest. Vzz is the tensor's principal value of largest size. A coupling is the size of eQVzz/h, for the isotope's tabulated quadrupole moment Q (Stone, IAEA, INDC(NDS)-0833, 2021). A site's number counts its element's sites in the structure's order.", "Our tests had no ²H. Where water or a CH₃, NH₃ or NH₄ group turns, a measured coupling is an average, and can be far smaller.", "The remaining notes are on the crystal's structure and ground state.", "In a crystal of molecules, the gap in r²SCAN+rVV10 was typically 35 to 45% narrower than by G₀W₀ in our tests."], "caution": "Some of these results are doubtful; see the notes after them.", "values": {"sites": {"C1": {"Vzz_1e21_V_per_m2": -3.38, "asymmetry": 0.09}, "C2": {"Vzz_1e21_V_per_m2": 3.0, "asymmetry": 0.25}, "C3": {"Vzz_1e21_V_per_m2": 1.98, "asymmetry": 0.59}, "C4": {"Vzz_1e21_V_per_m2": 3.12, "asymmetry": 0.01}, "C5": {"Vzz_1e21_V_per_m2": 1.08, "asymmetry": 0.81}, "C6": {"Vzz_1e21_V_per_m2": -3.35, "asymmetry": 0.82}, "C7": {"Vzz_1e21_V_per_m2": 3.0, "asymmetry": 0.15}, "C8": {"Vzz_1e21_V_per_m2": 2.39, "asymmetry": 0.73}, "C9": {"Vzz_1e21_V_per_m2": 2.42, "asymmetry": 0.3}, "C10": {"Vzz_1e21_V_per_m2": 2.78, "asymmetry": 0.2}, "C11": {"Vzz_1e21_V_per_m2": 2.74, "asymmetry": 0.16}, "C12": {"Vzz_1e21_V_per_m2": 3.2, "asymmetry": 0.05}, "C13": {"Vzz_1e21_V_per_m2": 3.12, "asymmetry": 0.08}, "C14": {"Vzz_1e21_V_per_m2": 3.1, "asymmetry": 0.1}, "H1": {"Vzz_1e21_V_per_m2": 2.85, "asymmetry": 0.06, "isotope": "2H", "quadrupole_coupling_size_MHz": 0.197, "highest_NQR_line_MHz": 0.15}, "H2": {"Vzz_1e21_V_per_m2": 2.86, "asymmetry": 0.06, "isotope": "2H", "quadrupole_coupling_size_MHz": 0.197, "highest_NQR_line_MHz": 0.151}, "H3": {"Vzz_1e21_V_per_m2": 2.83, "asymmetry": 0.07, "isotope": "2H", "quadrupole_coupling_size_MHz": 0.196, "highest_NQR_line_MHz": 0.15}, "H4": {"Vzz_1e21_V_per_m2": 2.86, "asymmetry": 0.06, "isotope": "2H", "quadrupole_coupling_size_MHz": 0.198, "highest_NQR_line_MHz": 0.151}, "H5": {"Vzz_1e21_V_per_m2": 2.88, "asymmetry": 0.07, "isotope": "2H", "quadrupole_coupling_size_MHz": 0.199, "highest_NQR_line_MHz": 0.153}, "H6": {"Vzz_1e21_V_per_m2": 2.89, "asymmetry": 0.06, "isotope": "2H", "quadrupole_coupling_size_MHz": 0.2, "highest_NQR_line_MHz": 0.153}, "H7": {"Vzz_1e21_V_per_m2": 2.88, "asymmetry": 0.06, "isotope": "2H", "quadrupole_coupling_size_MHz": 0.199, "highest_NQR_line_MHz": 0.152}, "H8": {"Vzz_1e21_V_per_m2": 2.86, "asymmetry": 0.05, "isotope": "2H", "quadrupole_coupling_size_MHz": 0.197, "highest_NQR_line_MHz": 0.151}, "H9": {"Vzz_1e21_V_per_m2": 2.88, "asymmetry": 0.06, "isotope": "2H", "quadrupole_coupling_size_MHz": 0.199, "highest_NQR_line_MHz": 0.152}, "Br": {"Vzz_1e21_V_per_m2": 73.3, "asymmetry": 0.11, "Vzz_axis": "towards a neighbouring C", "isotope": "79Br", "quadrupole_coupling_size_MHz": 547, "highest_NQR_line_MHz": 274}}}, "structure": {"cell": {"a": 14.291, "b": 7.657, "c": 10.211, "beta": 106.8}, "sites": [["C", "2a", 0, 0, 0], ["C", "4c", 0.0159, 0.7046, 0.8012], ["C", "4c", 0.0138, 0.8785, 0.2224], ["C", "4c", 0.0187, 0.5765, 0.2971], ["C", "4c", 0.0264, 0.0096, 0.8874], ["C", "4c", 0.0801, 0.9184, 0.3485], ["C", "4c", 0.0846, 0.6207, 0.422], ["C", "4c", 0.0989, 0.1406, 0.8726], ["C", "4c", 0.1155, 0.7926, 0.4483], ["C", "4c", 0.1299, 0.2723, 0.9711], ["C", "4c", 0.1378, 0.1362, 0.7619], ["C", "4c", 0.1992, 0.3936, 0.9603], ["C", "4c", 0.2076, 0.258, 0.7517], ["C", "4c", 0.2388, 0.3866, 0.8507], ["H", "4c", 0.0065, 0.4432, 0.7239], ["H", "4c", 0.0677, 0.6717, 0.8986], ["H", "4c", 0.0992, 0.2787, 0.0566], ["H", "4c", 0.1117, 0.5226, 0.5004], ["H", "4c", 0.1139, 0.0365, 0.684], ["H", "4c", 0.1675, 0.8279, 0.5448], ["H", "4c", 0.2069, 0.9816, 0.1575], ["H", "4c", 0.2222, 0.4947, 0.0372], ["H", "4c", 0.2381, 0.2512, 0.6662], ["Br", "4c", 0.1282, 0.1506, 0.3835]], "relaxed_in": "r²SCAN+rVV10", "starting_structure": "a measured one from the Crystallography Open Database"}, "ground_state": {"method": "r²SCAN+rVV10", "program": "dft", "energy_above_hull_meV_per_atom": 206, "magnetic_order": "none"}, "notes_on_the_results": {"notes": ["Among the atoms of Br, Vzz lies along 2 different directions.", "By Löwdin's projections, Br's p orbital along the axis of Vzz holds 1.21 electrons, and the two across it 1.94 each on average. These counts move charge from anions to cations, so they compare only between sites with like neighbours, and to about 0.03 electron. In our tests such counts followed large changes of a gradient, but not always those of about 10%.", "Where the asymmetry is near 1, Vzz's sign and axis say little."]}, "run_times": {"this_property": ["r²SCAN+rVV10 single point with electric field gradients (47 atoms, 72 k-points): 29 s on 16 vCPUs (AMD EPYC).", "r²SCAN+rVV10 single point (47 atoms, 72 k-points): 29 s on 16 vCPUs (AMD EPYC).", "Together these used 15 vCPU-minutes."]}}